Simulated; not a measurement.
{"material": "amorphous Hf₇₉Ti₂₁ oxide", "nominal_atomic_percent": {"Hf": 26.33, "O": 66.67, "Ti": 7.0}, "how_its_cells_were_made": "The learned potential PET-MAD-S 1.6 cooled 6 melts of about 100 atoms (starting temperature 4100 to 4400 K) at 91 to 97 K/ps, with its pressure corrected to DFT's, to 45% of their starting temperature, and then to 300 K in a few ps. VASP, in r²SCAN+rVV10 without spin, then relaxed each glass's atoms and volume at 0 K. Springs kept the hot anions from pairing. So fast a quench leaves more disorder than a real glass has, and the composition may really crystallise or unmix.", "cell": "Number 1 of 6. One cell's values scatter about the glass's.", "atoms_in_the_cell": {"Hf": 26, "O": 66, "Ti": 7}, "structure": {"method": "A learned potential's quench, last relaxed in r²SCAN+rVV10 by our DFT code.", "cubic_cell_side_angstrom": 10.691, "positions_angstrom": {"Hf": [[4.11, 5.73, 2.46], [5.94, 5.94, 10.13], [2.45, 4.57, 9.71], [10.61, 6.37, 7.2], [9.13, 7.54, 2.43], [10.05, 3.39, 6.27], [3.3, 7.93, 10.3], [1.92, 4.47, 4.71], [2.17, 0.48, 10.5], [2.11, 9.42, 7.47], [6.59, 1.35, 6.49], [8.34, 2.02, 3.24], [5.45, 8.78, 7.35], [7.93, 3.75, 8.76], [5.17, 4.8, 6.8], [6.54, 10.03, 3.82], [10.45, 9.24, 10.09], [10.4, 2.61, 0.13], [2.13, 2.12, 7.61], [10.52, 5.89, 10.57], [3.36, 7.27, 5.34], [4.94, 0.27, 1.48], [6.9, 6.93, 4.84], [7.63, 4.69, 1.79], [3.21, 10.59, 4.5], [7.15, 9.24, 10.55]], "O": [[7.12, 8.34, 8.45], [5.47, 0.14, 7.66], [6.46, 5.19, 8.34], [5.01, 6.81, 3.99], [1.36, 3.54, 3.06], [3.78, 8.53, 8.43], [5.61, 7.9, 10.47], [9.53, 4.25, 9.87], [3.92, 3.95, 3.58], [1.04, 9.55, 1.16], [6.39, 8.9, 5.57], [3.14, 0.59, 8.65], [5.48, 3.02, 5.74], [0.24, 5.24, 5.53], [8.17, 10.59, 7.09], [3.35, 5.26, 5.9], [8.69, 10.0, 9.4], [8.97, 8.73, 0.79], [4.61, 9.81, 3.18], [3.2, 7.35, 1.63], [2.45, 8.7, 4.01], [6.1, 2.47, 8.38], [1.42, 0.49, 3.78], [9.4, 0.57, 2.39], [0.04, 1.89, 7.58], [6.6, 9.7, 1.7], [2.3, 6.27, 3.71], [3.97, 1.67, 0.16], [9.03, 3.19, 1.65], [7.63, 0.84, 4.78], [10.55, 9.7, 7.83], [5.04, 6.92, 6.63], [8.63, 6.2, 0.8], [6.95, 4.18, 10.6], [10.02, 7.4, 9.06], [6.77, 5.22, 5.71], [7.86, 8.5, 3.64], [3.37, 4.32, 1.05], [0.26, 6.7, 1.82], [0.9, 4.26, 0.48], [1.62, 7.6, 6.64], [6.04, 0.25, 10.26], [5.83, 5.75, 1.51], [1.32, 1.62, 1.32], [0.09, 0.59, 9.99], [1.74, 9.23, 9.51], [10.65, 8.71, 3.29], [9.0, 7.55, 6.4], [3.57, 9.81, 0.51], [0.98, 5.14, 8.42], [3.53, 3.56, 8.11], [9.44, 2.94, 4.52], [8.71, 1.96, 9.63], [8.32, 2.41, 7.12], [3.74, 1.55, 2.87], [4.07, 5.9, 9.66], [2.22, 0.43, 6.35], [1.62, 2.55, 9.57], [9.17, 4.83, 7.4], [6.74, 3.54, 3.26], [1.75, 6.63, 10.27], [6.31, 1.27, 2.69], [8.08, 6.02, 3.35], [1.47, 3.02, 5.94], [3.75, 9.18, 6.04], [5.1, 0.8, 5.0]], "Ti": [[9.36, 0.87, 8.29], [8.76, 8.89, 7.58], [2.59, 2.9, 2.01], [1.62, 7.75, 2.64], [0.3, 10.46, 2.65], [5.24, 2.54, 3.89], [4.97, 1.28, 9.18]]}}, "density": {"method": "The volume that VASP's r²SCAN+rVV10 gave after the learned potential's quench.", "known_error": "It was 4% from the measured density (root mean square) in 45 oxide glasses and dense films.", "g_per_cm3": 8.2}, "thermal_conductivity": {"method": "Calculated by the harmonic theory of Allen and Feldman, in r²SCAN+rVV10 without spin, by our plane-wave PAW DFT code. That relaxed the cell's atoms again at its volume, to 0.003 eV/Å, and found its force constants by perturbation theory, at 500 eV and Γ. They were interpolated to 4×4×4 wavevectors, with the long-ranged forces of the Born charges. A mode's diffusivity sums its couplings to the others by the heat flux, and we gave that sum's delta function a Gaussian's standard deviation of 1.2 meV, which is four spacings of the lower half of the modes. The modes have Bose–Einstein statistics, and the structure is frozen at every temperature. Anharmonicity, the long free paths of sound waves, any electrons' heat and a film's interfaces are left out.", "known_error": "It usually reads low, and it failed its check on films. For about 55 bulk oxide glasses at room temperature, it gave a median 0.8 of the measured value, and 0.65 to 1.1 for eight in ten. About a quarter of those were measured as diffusivities, which we multiplied by our own heat capacities. For 19 oxide and nitride films the median was 0.8 too, but that range was 0.5 to 1.6, and it predicted the changes between one laboratory's films no better than assuming none. In–Zn and In–Ga–Zn oxides read 0.45 to 0.75, and no oxide of Hf or Zr could be checked. Other temperatures are nearly unchecked, and the cold values can be much lower still, as Si₃N₄'s was at 100 K.", "at_300_k_w_per_m_k": 0.815, "along_x_y_and_z_at_300_k_w_per_m_k": [0.791, 0.852, 0.802], "by_temperature_w_per_m_k": {"100 K": 0.378, "150 K": 0.535, "200 K": 0.657, "250 K": 0.749, "300 K": 0.815, "400 K": 0.9, "500 K": 0.947, "600 K": 0.976}}, "dielectric_response": {"method": "Perturbation theory in r²SCAN+rVV10 by our DFT code, on a shifted 2×2×2 mesh, with the ions' part from the harmonic modes at Γ. One soft mode can dominate that part in a cell.", "known_error": "These weren't themselves checked against measurements. In 356 oxide cells both constants were a median 2% above those of a method in VASP, whose static constant erred by about 25% against measured oxides. That one was 1.6 to 1.8 times too high for five of nine films with much La or Zr, and only 0.4 to 0.6 of the four highest measured constants, those of Nb₂O₅, SrTa₂O₆, LaLuO₃ and a bismuth borate.", "electronic_dielectric_constant": 4.52, "static_dielectric_constant": 20.6, "mean_born_charges_e": {"Hf": 5.08, "O": -2.49, "Ti": 4.58}}, "run_times": ["r²SCAN+rVV10 relaxation, perturbation theory with a field and Allen–Feldman sums in our DFT code (99 atoms): 813 s on 16 vCPUs (AMD EPYC)."]}